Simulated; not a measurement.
{"formula": "LaGaO3", "space_group": "R-3c", "property": "core-level shift in X-ray photoemission", "of": {"line": "O 1s", "reference": "IrO₂, in space group 136"}, "method": {"name": "r²SCAN without spin–orbit coupling, with a core electron taken out of one atom in a supercell of 80 atoms, and the valence electrons relaxed (ΔSCF). Our own script subtracts the reference crystal's result", "program": "VASP 6.6.1, with our DFT code and pydefect 0.10.1 for a charged supercell's images", "known_error": "In our tests on 16 lines of oxides with a gap, 11 shifts were 0.4 to 1.5 eV above the measured ones, by 1.1 on average, and the others, which were Ti's and those of the narrow-gap Bi₂O₂Se, were up to 0.8 below them."}, "notes": ["The hole leaves the supercell charged. The screening part includes a correction of +0.46 eV for its periodic images, with the electrons' permittivity of 4.5 to 4.7 that our DFT code gives in r²SCAN.", "Counted from the valence band's top, as the known error's measurements of such crystals are too, a shift tells as much of that top as of the atom's charge. Counted from the Fermi level, as most spectra are, the line would lie higher by up to that top's real distance from the conduction band. The top is r²SCAN's, whose error differs between kinds of state, so a small shift between two crystals with unlike tops may be the functional's.", "A positive shift is a higher binding energy than the reference's. The initial-state part is from the level's depth in the ground state, and the screening part is positive where the hole is screened less well than in the reference. Satellites, vibrations and surfaces are left out.", "The level's depth is from the crystal's own cell, and the screening part from two runs of the supercell with the same settings, with the hole and without. There the hole's atom is a species of its own, and the others may have softer PAW files.", "The reference was calculated at its measured structure.", "The remaining notes are on the crystal's structure and ground state.", "The gap in r²SCAN is typically 20 to 30% too narrow, by our tests."], "values": {"binding_energy_from_the_valence_band_top_eV": 527.82, "binding_energy_shift_eV": -2.18, "initial_state_part_eV": -3.65, "screening_part_eV": 1.47, "counted_from": "the valence band's top", "reference_counted_from": "the Fermi level"}, "structure": {"cell": {"a": 5.531, "c": 13.351}, "sites": [["La", "6a", 0, 0, 0.25], ["Ga", "6b", 0, 0, 0], ["O", "18e", 0.4389, 0, 0.25]], "relaxed_in": "r²SCAN", "starting_structure": "a calculated one from the Materials Project"}, "ground_state": {"method": "r²SCAN", "program": "our DFT code", "energy_above_hull_meV_per_atom": 0, "magnetic_order": "none"}, "run_times": {"this_property": ["Our DFT code, r²SCAN DFPT permittivity and Born charges with their ground state (10 atoms, 80 k-points, 80-point k-mesh for the density and further k-points of its own for the field's response): 11 s on 4 vCPUs (AMD EPYC 9R45).", "pydefect, image-charge correction: 1 s on 4 vCPUs (AMD EPYC).", "Its runs, timed or not, include those on its reference."]}}